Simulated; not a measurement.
{"formula": "Au8Ga2Ge", "space_group": "C2/m", "property": "plasma frequency and Fermi velocity", "method": {"name": "r²SCAN", "program": "The DFT code and BoltzTraP2 26.3.1", "known_error": "In our tests on 28 metals, its plasma frequencies missed the measured ones by 13% in the median and were mostly too high, most of all in the magnets Fe and FeSn, at 1.7 and 2.6 times the measured."}, "notes": ["BoltzTraP2 interpolated the bands from 6132 irreducible k-points. The sums over the Fermi surface are at 300 K, without spin–orbit coupling. The plasma frequency is Drude's, unscreened. All electrons are taken to have one mean free path λ, which isn't calculated. Correlations that make electrons heavier are left out."], "values": {"plasma_frequency_eV": 5.44, "rms_fermi_velocity_1e5_m_per_s": 8.43, "resistivity_times_mean_free_path_1e-16_ohm_m2": 15.1, "lowest_plasma_frequency_eV": 4.86, "highest_plasma_frequency_eV": 5.96, "resistivity_times_mean_free_path_along_best_axis_1e-16_ohm_m2": 13.1, "resistivity_times_mean_free_path_along_worst_axis_1e-16_ohm_m2": 18.6}, "structure": {"cell": {"a": 15.561, "b": 3.304, "c": 7.757, "beta": 92.93}, "sites": [["Au", "4i", 0.0961, 0, 0.5295], ["Au", "4i", 0.1566, 0, 0.8868], ["Au", "4i", 0.2576, 0, 0.353], ["Au", "4i", 0.4831, 0, 0.7292], ["Ga", "4i", 0.3332, 0, 0.8511], ["Ge", "2a", 0, 0, 0]], "relaxed_in": "r²SCAN", "starting_structure": "a calculated one from the Alexandria database"}, "ground_state": {"method": "r²SCAN", "program": "dft", "energy_above_hull_meV_per_atom": 55, "magnetic_order": "none"}, "notes_on_the_results": {"notes": ["The plasma frequency is 5.96 eV at 20° from [101], 5.44 along b and 4.86 at 17° from [10−1], with a root mean square of 5.44. On their own k-mesh, these sums have 0.29 states per eV and atom at the Fermi level.", "The resistivity times λ is 13.1 × 10⁻¹⁶ Ω m² at 16° from [101], 14.5 along b and 18.6 at 21° from [10−1], with a harmonic mean of 15.1."]}, "run_times": {"this_property": ["r²SCAN single point with band energies, 17 runs (11 atoms, 240 k-points): from 14 s (bands at 104 k-points) to 56 s (bands at 876 k-points) on 16 vCPUs (Intel Xeon), summing to 10 min.", "BoltzTraP2, band interpolation and Boltzmann transport, 4 runs (11 atoms, 5 bands): from 7 s (104 irreducible k-points) to 26 s (2,129 irreducible k-points) on 4 vCPUs (AMD EPYC), summing to 51 s.", "BoltzTraP2, band interpolation and Boltzmann transport (11 atoms, 5 bands, 6,132 irreducible k-points): 97 s on 32 vCPUs (Intel Xeon).", "Together these used 3.7 vCPU-hours."]}}